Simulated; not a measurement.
{"material": "amorphous SiO₂/largely crystalline HfO₂ with an oxide layer of 75% B and 25% Li", "family": "dipole layers between amorphous silica and largely crystalline hafnia", "design": {"dopant": "Li", "codopant": "B", "share": 75}, "added_cations_1e14_per_cm2": {"B": 5.44, "Li": 1.81}, "method": "Learned potentials made this structure. NEP89 quenched the two films, and PET-MAD relaxed them, and then, with every mass set to 25 u, melted the middle of the stack at 5000 K, held it at 3200 K for 4.5 ps, cooled it to 1400 K in 9 ps and then to 100 K, and relaxed it. r²SCAN at 500 eV (PAW, Γ point, dipole correction) then relaxed it for up to 12 steps, towards 0.12 eV/Å. Atoms tagged 0 stayed where the potentials put them, and those tagged 2 moved as one body. The undoped stacks' and crystalline oxides' values were calculated beforehand in the DFT code, with the same PAW files. A threshold shift is the vacuum step of a blank, which is the same stack with a layer of HfO₂, less this stack's.", "check_against_measurements": "This method missed its check: for six elements, differences between mean shifts were 0.32 V off, where 0.25 was allowed and predicting no change gives 0.44. That supports a large change's direction, and not its size. The other quantities are unchecked. No measured shift was compared for B. No measured shift was compared for Li.", "limits": "There is no silicon channel, gate metal or fixed charge, and the layer was put at the interface by hand. The potentials have no explicit long-range electrostatics. PET-MAD's energies favour large dipoles more than r²SCAN's do, so it probably exaggerates differences between layers. The slab's free faces can set its gap. The melt's height is fixed by an assumed volume for each oxide, which the added thickness mostly repeats.", "note": "This is one small glass. Its step scatters from glass to glass by 0.6 to 1.2 V, depending on the layer, so only the mean of many is a prediction. A state's shares are as the DFT code divides it among the atoms, and another division would give other shares.", "zero_of_the_shifts": "The blank only adds HfO₂ to HfO₂, which should shift nothing, yet its vacuum step lies 0.26 ± 0.05 V from that of the stack with no layer, for an unknown cause. So the zero of these shifts is unsure by about that much, and those from the blank were mostly more negative than the measured ones.", "threshold_shift_of_all_cells_V": {"mean": -0.619, "standard_error": 0.096, "cells": 128, "mean_from_the_stack_with_no_layer": -0.355}, "r2SCAN": {"vacuum_step_hafnia_less_silica_eV": -1.101, "slab_gap_eV": 2.743, "highest_filled_state_shares": {"Si": 0.08, "O": 0.92, "Hf": 0.0, "Li": 0.0, "B": 0.0}, "lowest_empty_state_shares": {"Si": 0.0, "O": 0.39, "Hf": 0.6, "Li": 0.0, "B": 0.0}, "threshold_shift_V": -0.425, "largest_force_left_eV_per_angstrom": 0.109, "dopants": {"B": {"effective_coordination_number": 2.94, "oxygen_bond_angstrom": 1.366, "share_of_its_oxygens_on_Si": 0.38, "share_of_its_oxygens_on_Hf": 0.5}, "Li": {"effective_coordination_number": 3.61, "oxygen_bond_angstrom": 2.03, "share_of_its_oxygens_on_Si": 0.5, "share_of_its_oxygens_on_Hf": 0.38}}, "Si_O_Si_bridges": 44, "oxygens_on_one_Si": 8, "O_O_bonds": 0}, "structure_from_the_learned_potentials": {"cell_angstrom": [10.5, 10.5, 29.0], "elements": "Si Si O O Si O Si O Si Si O O O O O O Si O O Si O O Si O O O O O Si O O O O Si O O Si Si O O Si O Si Si O O Si Si O O O O O O Si O O O O O O O Si O O Si O Si Si O O Si O O O Hf Hf O Hf Hf O Hf Hf O O O O O O Hf O O O O O O O O O Hf Hf O O O Hf Hf O O O Hf O O O O Hf O Hf O O Hf Hf O Hf Hf Hf Hf O O O O O Hf O Hf O O O O O Hf O O O Hf O Li B O O O B Li B O B O B O B O O O", "tags": "101011110001111000100001101100000001100111100011101010011100011000010001112212221112122122111221222121121112122221211122121121211122221121211122111111111111111111", "positions_angstrom": [[0.566, 3.606, 12.268], [3.743, 7.962, 6.464], [9.137, 7.308, 13.233], [6.683, 7.696, 8.36], [9.132, 6.068, 12.326], [1.152, 7.76, 9.798], [6.02, 7.657, 12.199], [2.731, 5.646, 9.523], [7.82, 4.75, 7.518], [2.595, 2.684, 7.794], [5.491, 1.182, 6.631], [2.475, 9.805, 11.679], [4.913, 4.618, 12.787], [4.533, 8.309, 12.164], [7.065, 9.935, 10.041], [7.615, 5.301, 9.036], [2.109, 6.927, 8.774], [10.08, 1.79, 8.63], [6.19, 6.832, 10.767], [6.416, 6.373, 9.244], [4.412, 10.348, 8.593], [3.906, 3.559, 8.113], [4.159, 0.345, 7.056], [7.086, 8.862, 12.321], [6.747, 4.092, 14.497], [9.396, 4.462, 7.354], [3.924, 2.163, 12.633], [4.853, 0.214, 11.078], [6.806, 7.455, 6.748], [1.114, 6.364, 7.642], [6.284, 1.548, 9.127], [2.072, 2.208, 9.23], [2.573, 7.153, 5.612], [4.028, 4.717, 9.234], [5.128, 5.672, 8.581], [0.149, 3.244, 10.683], [10.011, 7.852, 9.905], [6.64, 1.864, 7.562], [7.368, 5.939, 6.492], [2.17, 3.902, 12.328], [9.815, 0.846, 13.274], [10.32, 4.969, 12.568], [8.047, 9.728, 11.356], [9.496, 8.738, 6.82], [3.752, 9.564, 6.164], [1.523, 3.654, 7.12], [4.008, 9.833, 12.148], [0.627, 1.921, 9.846], [4.227, 3.861, 10.568], [0.493, 5.216, 5.424], [7.75, 5.089, 12.257], [6.892, 3.44, 7.285], [9.932, 8.707, 17.44], [9.544, 8.254, 8.381], [1.056, 6.641, 6.05], [9.469, 6.462, 10.618], [9.41, 9.039, 10.807], [0.737, 0.634, 10.768], [3.296, 7.754, 8.029], [2.926, 1.389, 6.903], [8.011, 1.134, 7.164], [8.598, 0.525, 12.201], [3.789, 3.686, 12.125], [10.473, 7.84, 5.867], [5.292, 7.533, 6.132], [9.605, 1.288, 7.136], [10.063, 10.273, 6.754], [5.639, 0.183, 9.696], [0.107, 3.94, 6.416], [7.954, 8.522, 6.278], [10.096, 2.412, 6.028], [6.423, 5.063, 13.27], [5.394, 0.725, 17.755], [7.998, 3.934, 18.028], [1.912, 4.045, 21.758], [8.632, 0.544, 23.14], [4.446, 0.314, 19.349], [4.63, 7.55, 21.565], [3.385, 0.547, 23.15], [6.046, 2.296, 22.04], [6.691, 2.463, 16.209], [6.906, 2.122, 18.085], [7.076, 5.667, 17.984], [9.883, 4.049, 21.554], [0.43, 2.315, 19.868], [9.882, 0.547, 21.558], [4.681, 2.3, 23.516], [2.603, 0.743, 18.669], [4.631, 0.55, 21.562], [0.799, 5.797, 22.04], [6.145, 6.671, 13.465], [8.629, 6.059, 19.2], [2.786, 3.514, 18.867], [9.88, 7.548, 21.555], [1.911, 7.548, 21.76], [8.142, 0.575, 17.779], [9.929, 2.299, 23.514], [7.489, 9.298, 23.564], [7.489, 5.792, 23.569], [8.842, 9.921, 16.361], [6.046, 9.297, 22.042], [7.644, 6.818, 16.48], [0.656, 9.374, 19.891], [2.238, 2.297, 23.576], [4.48, 4.203, 19.53], [1.406, 2.254, 18.064], [5.509, 2.363, 19.779], [2.24, 9.297, 23.575], [1.93, 1.871, 15.978], [3.384, 7.547, 23.152], [7.161, 0.546, 21.748], [4.631, 4.054, 21.564], [1.911, 0.547, 21.762], [1.272, 7.373, 18.127], [0.798, 2.296, 22.044], [5.304, 4.453, 17.651], [4.75, 7.604, 19.411], [0.533, 5.651, 19.933], [9.93, 9.293, 23.514], [8.635, 7.543, 23.141], [9.428, 0.454, 19.494], [7.488, 2.294, 23.563], [1.853, 5.498, 18.254], [9.85, 7.678, 19.357], [0.797, 9.296, 22.043], [1.546, 9.407, 18.046], [7.161, 4.047, 21.75], [8.594, 9.155, 19.721], [4.622, 3.633, 15.525], [3.165, 5.112, 16.742], [7.158, 7.544, 21.756], [3.384, 4.046, 23.151], [9.93, 5.794, 23.511], [8.634, 4.044, 23.139], [8.392, 2.204, 19.711], [9.37, 0.491, 14.788], [4.681, 5.797, 23.526], [2.038, 9.863, 16.0], [2.238, 5.797, 23.571], [9.541, 4.019, 19.439], [3.411, 6.002, 19.462], [5.942, 5.786, 19.839], [4.683, 9.299, 23.521], [6.044, 5.794, 22.048], [0.359, 4.044, 17.844], [9.356, 4.662, 9.99], [6.802, 7.872, 16.694], [10.433, 2.367, 13.119], [5.822, 7.533, 17.672], [5.612, 1.83, 14.329], [5.951, 3.058, 15.142], [5.818, 0.529, 15.844], [4.312, 4.409, 16.548], [0.186, 0.599, 17.808], [1.998, 0.618, 15.84], [4.289, 0.063, 13.579], [1.286, 10.426, 11.819], [3.438, 8.942, 18.771], [4.631, 1.42, 13.525], [0.612, 10.38, 12.99], [7.016, 9.101, 16.154], [5.698, 9.303, 19.976]]}, "structure_after_r2SCAN": {"cell_angstrom": [10.5, 10.5, 29.0], "elements": "Si Si O O Si O Si O Si Si O O O O O O Si O O Si O O Si O O O O O Si O O O O Si O O Si Si O O Si O Si Si O O Si Si O O O O O O Si O O O O O O O Si O O Si O Si Si O O Si O O O Hf Hf O Hf Hf O Hf Hf O O O O O O Hf O O O O O O O O O Hf Hf O O O Hf Hf O O O Hf O O O O Hf O Hf O O Hf Hf O Hf Hf Hf Hf O O O O O Hf O Hf O O O O O Hf O O O Hf O Li B O O O B Li B O B O B O B O O O", "tags": "101011110001111000100001101100000001100111100011101010011100011000010001112212221112122122111221222121121112122221211122121121211122221121211122111111111111111111", "positions_angstrom": [[0.623, 3.648, 12.238], [3.743, 7.962, 6.464], [9.197, 7.356, 13.245], [6.683, 7.696, 8.36], [9.226, 6.145, 12.318], [1.174, 7.789, 9.788], [6.079, 7.702, 12.195], [2.734, 5.645, 9.527], [7.82, 4.75, 7.518], [2.595, 2.684, 7.794], [5.491, 1.182, 6.631], [2.519, 9.843, 11.729], [4.964, 4.743, 12.696], [4.591, 8.352, 12.217], [7.084, 9.941, 10.018], [7.615, 5.301, 9.036], [2.109, 6.927, 8.774], [10.08, 1.79, 8.63], [6.206, 6.868, 10.761], [6.416, 6.373, 9.244], [4.412, 10.348, 8.593], [3.906, 3.559, 8.113], [4.159, 0.345, 7.056], [7.138, 8.913, 12.309], [6.861, 4.042, 14.293], [9.396, 4.462, 7.354], [4.08, 2.248, 12.67], [4.881, 0.231, 11.082], [6.806, 7.455, 6.748], [1.114, 6.364, 7.642], [6.284, 1.548, 9.127], [2.072, 2.208, 9.23], [2.573, 7.153, 5.612], [4.028, 4.717, 9.234], [5.128, 5.672, 8.581], [0.144, 3.258, 10.682], [10.032, 7.865, 9.897], [6.64, 1.864, 7.562], [7.368, 5.939, 6.492], [2.235, 3.904, 12.293], [9.845, 0.91, 13.233], [10.394, 5.014, 12.564], [8.086, 9.768, 11.325], [9.496, 8.738, 6.82], [3.752, 9.564, 6.164], [1.523, 3.654, 7.12], [4.055, 9.874, 12.182], [0.627, 1.936, 9.847], [4.273, 3.842, 10.544], [0.493, 5.216, 5.424], [7.846, 5.124, 12.132], [6.892, 3.44, 7.285], [10.164, 8.997, 17.466], [9.544, 8.254, 8.381], [1.056, 6.641, 6.05], [9.501, 6.486, 10.614], [9.442, 9.071, 10.785], [0.775, 0.644, 10.763], [3.296, 7.754, 8.029], [2.926, 1.389, 6.903], [8.011, 1.134, 7.164], [8.636, 0.588, 12.15], [3.86, 3.733, 12.11], [10.473, 7.84, 5.867], [5.292, 7.533, 6.132], [9.605, 1.288, 7.136], [10.063, 10.273, 6.754], [5.646, 0.18, 9.692], [0.107, 3.94, 6.416], [7.954, 8.522, 6.278], [10.096, 2.412, 6.028], [6.51, 5.094, 13.156], [5.636, 0.973, 17.815], [8.204, 4.226, 18.06], [2.138, 4.344, 21.774], [8.858, 0.842, 23.156], [4.667, 0.599, 19.392], [4.857, 7.848, 21.581], [3.611, 0.845, 23.166], [6.272, 2.594, 22.056], [6.847, 2.732, 16.239], [7.135, 2.39, 18.098], [7.298, 5.962, 18.026], [10.109, 4.347, 21.57], [0.675, 2.615, 19.887], [10.108, 0.845, 21.574], [4.907, 2.598, 23.532], [2.842, 1.047, 18.682], [4.857, 0.848, 21.578], [1.025, 6.095, 22.056], [6.278, 6.693, 13.434], [8.86, 6.357, 19.216], [3.023, 3.821, 18.86], [10.106, 7.846, 21.571], [2.138, 7.846, 21.776], [8.382, 0.852, 17.767], [10.156, 2.597, 23.53], [7.716, 9.596, 23.58], [7.715, 6.09, 23.585], [8.987, 10.119, 16.386], [6.272, 9.595, 22.058], [7.848, 7.136, 16.52], [0.886, 9.682, 19.902], [2.465, 2.595, 23.591], [4.708, 4.5, 19.542], [1.642, 2.551, 18.085], [5.744, 2.66, 19.794], [2.466, 9.595, 23.59], [2.193, 2.184, 15.995], [3.61, 7.845, 23.168], [7.387, 0.844, 21.764], [4.857, 4.352, 21.58], [2.137, 0.845, 21.778], [1.51, 7.673, 18.16], [1.025, 2.594, 22.06], [5.519, 4.766, 17.661], [4.946, 7.894, 19.436], [0.761, 5.949, 19.95], [10.157, 9.591, 23.53], [8.861, 7.841, 23.157], [9.674, 0.738, 19.501], [7.714, 2.592, 23.579], [2.08, 5.799, 18.257], [10.094, 7.969, 19.377], [1.024, 9.594, 22.059], [1.78, 9.706, 18.053], [7.388, 4.345, 21.766], [8.829, 9.449, 19.733], [4.816, 3.952, 15.53], [3.405, 5.462, 16.759], [7.384, 7.842, 21.772], [3.61, 4.344, 23.167], [10.156, 6.092, 23.527], [8.86, 4.342, 23.155], [8.636, 2.487, 19.717], [9.383, 0.621, 14.749], [4.907, 6.095, 23.542], [2.329, 10.177, 16.031], [2.464, 6.095, 23.587], [9.77, 4.31, 19.448], [3.625, 6.284, 19.495], [6.168, 6.082, 19.863], [4.909, 9.597, 23.536], [6.27, 6.092, 22.063], [0.582, 4.339, 17.866], [8.918, 4.575, 10.382], [6.946, 8.143, 16.726], [10.494, 2.415, 13.1], [5.969, 7.782, 17.676], [5.566, 1.894, 14.537], [6.048, 3.206, 15.159], [5.966, 0.643, 15.967], [4.535, 4.734, 16.562], [0.432, 0.899, 17.82], [2.289, 0.932, 15.884], [4.352, 0.129, 13.597], [1.319, 10.453, 11.829], [3.651, 9.247, 18.82], [4.694, 1.482, 13.611], [0.622, 10.412, 12.987], [7.119, 9.39, 16.202], [5.918, 9.578, 19.997]]}, "run_times": ["melt and quench of 2 cells with the learned potential PET-MAD, 64 runs (162 atoms): 2,270 to 5,914 s each on 4 vCPUs (AMD EPYC, Intel Xeon).", "r²SCAN relaxation, 128 runs (162 atoms): 100 to 643 s each on 16 vCPUs (AMD EPYC, Intel Xeon).", "HSE06 single point, 4 runs (162 atoms): 391 to 588 s each on 16 vCPUs (AMD EPYC)."]}